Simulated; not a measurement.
{"formula": "LiGaO2", "space_group": "Pna2_1", "property": "the gap in a hybrid whose share of exact exchange follows the crystal's screening", "method": {"name": "a dielectric-dependent hybrid, starting from the crystal as relaxed in r²SCAN", "program": "dft", "run_in": "DD-r²SCANH with spin–orbit coupling", "in_general": "DD-r²SCANH is r²SCAN with a share 1/ε∞ of exact exchange at every range. Elements beyond Ni bring spin–orbit coupling, except beside some lanthanides. Zero-point motion, narrowing wide gaps by up to 1 eV, is omitted. Allowing for both, over 39 solids (Riemelmoser et al., 2026, Nat. Commun. 17, 8323) its mean error was 0.1 eV for gaps under 4.5 eV and 0.4 above. HSE06 rivals it only below 2 eV. The DFT code gives the permittivity and the levels, and our own scripts find the band edges among them.", "caveats": ["This hybrid has no fitted number, but its authors chose r²SCAN as its base by agreement with measured band gaps, and this crystal may have been among those compared."]}, "notes": ["The DFT code calculated the crystal as relaxed in r²SCAN, with no atom moved, in the dielectric-dependent hybrid DD-r²SCANH, which here is r²SCAN with 32.2% exact exchange at every range."], "structure": {"cell": {"a": 5.394, "b": 6.35, "c": 5.007}, "sites": [["Li", "4a", 0.0821, 0.1243, 0], ["Ga", "4a", 0.0828, 0.6261, -0.0042], ["O", "4a", 0.07, 0.6133, 0.6258], ["O", "4a", 0.0911, 0.1374, 0.6053]], "relaxed_in": "r²SCAN", "starting_structure": "a measured one from the Crystallography Open Database"}, "values": {"band_gap_by_DD-r²SCANH_in_eV": 6.84, "excess_of_the_least_direct_gap_over_the_band_gap_by_DD-r²SCANH_in_eV": 0, "electronic_permittivity_by_r²SCAN": 3.11}, "notes_on_the_results": {"notes": ["That share is the inverse of the electronic permittivity, which by perturbation theory in r²SCAN is 3.11, the mean of the principal values 3.04, 3.14 and 3.15.", "Band gap in DD-r²SCANH, with spin–orbit coupling: 6.84 eV, direct, at Γ. Without the coupling the band gap is the same."]}, "run_times": {"this_calculation": ["r²SCAN DFPT permittivity and Born charges with their ground state (16 atoms, 54 k-points, 96-point k-mesh for the field's response in a reduced basis): 65 s on 16 vCPUs (AMD EPYC).", "r²SCAN-based global hybrid single point with band energies (16 atoms, 36 k-points, bands at 4 k-points): 47 s on 16 vCPUs (AMD EPYC).", "r²SCAN+SOC single point with band energies (16 atoms, 36 k-points, with a search for the band edges over many further k-points): 59 s on 16 vCPUs (AMD EPYC).", "r²SCAN-based global hybrid+SOC single point (16 atoms, 36 k-points): 1.8 min on 16 vCPUs (AMD EPYC).", "Together these used 75 vCPU-minutes."]}}